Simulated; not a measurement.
{"formula": "BaYbCdSbP", "space_group": "Cmc2_1", "property": "optical response and colour of a metal", "method": {"name": "r²SCAN+rVV10", "program": "dft", "known_error": "In our tests on 21 metals, its reflectance near 633 nm missed the measured one by 4 percentage points in the median, but by 19 to 28 in copper, TiN and AuAl₂, and in an earlier test by 38 in VN."}, "notes": ["The spectrum is that of independent particles, without local fields or spin–orbit coupling. The free electrons' damping isn't calculated, but taken as 0.1 eV. The transitions between bands are smeared by 0.1 eV, and their lifetimes, which would smooth peaks and dips, are left out.", "A reflectance is a flat surface's at normal incidence, and the colour is that of its mirror reflection in daylight. They and ε are means over polarisations. The film is free-standing and has that mean ε, and the sunlight is AM1.5G. The sphere is far smaller than the wavelength, and a value for a range is a mean over photon energy.", "Correlation, which makes the electrons of a narrow f band heavier, is left out, so the real plasma energies are probably lower. r²SCAN+rVV10 misplaces the f levels of Yb, so the transitions from or to them are unreliable.", "The remaining notes are on the crystal's structure and ground state.", "r²SCAN binds trivalent Yb too weakly, by about 0.6 eV for each Yb atom beyond its usual error, and divalent YbCl₂ by 0.4, in our tests against measurement."], "caution": "Some of these results are doubtful; see the notes after them.", "values": {"unscreened_plasma_energy_of_free_electrons_eV": null, "polarisation_of_plasmon_and_onset": "none, as they are those of the mean ε", "lowest_plasmon_eV": null, "interband_onset_eV": null, "reflectance_percent": {"450 nm": 39, "550 nm": 37, "633 nm": 34, "650 nm": 34}, "permittivity_at_633_nm": {"ε1": 13, "ε2": 5.0}, "interband_ε2": {"0.5 eV": 7.4, "0.75 eV": 6.6, "1 eV": 4.5, "1.25 eV": 2.8, "1.5 eV": 3.3, "2 eV": 5.2, "3 eV": 12, "5 eV": 8.5}, "colour_CIELAB": {"L*": 67, "a*": -1, "b*": -4, "C*": 4}, "sunlight_absorbed_by_an_opaque_piece_percent": 66, "daylight_through_a_10_nm_film_percent": 42, "width_of_hyperbolic_range_eV": 0.0, "absorption_of_a_small_sphere_in_water_um2_per_um3": {"400 to 700 nm": 7.0, "700 to 1350 nm": 2.4}, "mean_interband_ε2_from_800_to_2500_nm": 4.8}, "structure": {"cell": {"a": 4.421, "b": 18.488, "c": 7.07}, "sites": [["Ba", "4a", 0, 0.1864, 0], ["Yb", "4a", 0, 0.0204, 0.2928], ["Cd", "4a", 0, 0.4099, 0.1348], ["Sb", "4a", 0, 0.1676, 0.5035], ["P", "4a", 0, 0.4509, 0.5061]], "relaxed_in": "r²SCAN+rVV10", "starting_structure": "a calculated one from the Open Quantum Materials Database"}, "ground_state": {"method": "r²SCAN+rVV10", "program": "dft", "energy_above_hull_meV_per_atom": 44, "magnetic_order": "none"}, "notes_on_the_results": {"notes": ["In this method it is a semimetal, whose few free carriers depend on how the Fermi level is smeared. Their plasma energy comes out about 0.7 eV (1.0 along a, 0.4 along b and 0.5 along c), which is too rough to count as a value, and the plasmon gets none either.", "Up to 8 eV, the mean ε₂ of the transitions between bands has a local peak of 14 at 3.5 eV. It is already over 1 at 0.3 eV, the lowest energy that is looked at, so no onset is given.", "At 633 nm, depending on the polarisation, it reflects 32% along a, 37% along b and 33% along c, a contrast of 5 points.", "The absorption of a small sphere of it in water has no strong, clear peak between 0.5 and 5 eV, but rises to 63 μm² per μm³ by 5 eV. The sphere's plasmon needs ε₁ near −3.5 and a small ε₂.", "From 4.53 eV to 4.68 eV, ε₁ is negative for one polarisation and positive for another, and that is the widest of several such stretches. But to count as hyperbolic it has to be larger in size than ε₂ in both, and no such range is 0.05 eV wide. Within that stretch it comes nearest at 4.60 eV, where ε is −1.5 + 11i along a, −4.7 + 12i along b and 0.16 + 10i along c.", "The remaining notes are on the crystal's structure and ground state.", "r²SCAN puts ytterbium's filled 4f states too high, which often closes a gap. In that functional the crystal's electrons nearly fill whole bands, so the real one may well be a semiconductor.", "Spin–orbit coupling takes the ground state's density of states at the Fermi level from 0.18 to 2.98 per eV per atom. So large a change may come from a sharp peak, and is then unreliable."]}, "run_times": {"this_property": ["r²SCAN+rVV10 single point with independent-particle optics (10 atoms, 240 k-points, 120-point k-mesh for the optics, 174 bands, k·p interpolation between the k-points): 57 s on 16 vCPUs (Intel Xeon)."]}}